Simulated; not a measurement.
{"formula": "Rb2AgNbO4", "space_group": "I-4", "property": "orbital make-up of the electronic states", "method": {"name": "r²SCAN, with Löwdin's projections of the states", "program": "our DFT code", "known_error": "In our tests on 61 crystals, our DFT code and VASP agreed within 0.05 eV on a centre and 1 point on a share nine times in ten, but another choice of orbitals often changes a share by 10 to 60% of itself, and typically moves a centre by 0.1 eV, or by 0.3 for an early metal's d and 0.7 for a metal's p."}, "notes": ["Our DFT code projects the states on free atoms' orbitals, made orthogonal by Löwdin's method, and our own script averages over energy, so counts and shares are approximate.", "A shell's centre is the mean energy of the middle 80% of its filled states, over all its element's atoms, and its marks are the means around their 10% and 90% points. Its count includes its share of the bonds, so a formally empty shell has one too.", "What a shell has below the lowest energy that is counted, as in the 2s bands of N, O and F, is left out, so its count can be short.", "Energies are from the valence-band top, and states are counted down to −12 eV, or −17 for Rb 4p. A shell may have gaps between its marks, so its centre is a mean and needn't be a level. Weight in a distant band can pull a mark far out, and the centre too.", "The shares of the highest filled and the lowest empty state are means over any states that are degenerate with them. Those within 0.3 eV can differ, since a flatter band nearby can outweigh that state.", "These states are calculated without spin–orbit coupling, which would split Rb 4p.", "The remaining notes are on the crystal's structure and ground state.", "r²SCAN puts Cu's and Ag's filled d levels too high, so such a compound's gap is typically 0.8 to 1.5 eV too narrow, and can close."], "caution": "Some of these results are doubtful; see the notes after them.", "values": {"filled_shells": {"Rb 4p": {"electrons_per_atom": 5.9, "centre_eV": -10.42, "lower_mark_eV": -10.7, "upper_mark_eV": -10.1}, "Ag 4d": {"electrons_per_atom": 9.9, "centre_eV": -1.92, "lower_mark_eV": -3.7, "upper_mark_eV": -0.6}, "Nb 4d": {"electrons_per_atom": 2.8, "centre_eV": -3.79, "lower_mark_eV": -4.4, "upper_mark_eV": -2.2}, "O 2p": {"electrons_per_atom": 5.0, "centre_eV": -2.71, "lower_mark_eV": -4.2, "upper_mark_eV": -1.0}}, "shares_within_0.3_eV_of_the_valence_band_top_percent": {"Ag 4d": 52, "O 2p": 41, "Nb 4d": 3, "the rest": 4}, "shares_within_0.3_eV_of_the_conduction_band_bottom_percent": {"O 2p": 6, "Ag 4d": 2, "Nb 4d": 1, "the rest": 91}, "shares_of_the_highest_filled_state_percent": {"Ag 4d": 52, "O 2p": 42, "Nb 4d": 1, "the rest": 4}, "shares_of_the_lowest_empty_state_percent": {"O 2p": 6, "Ag 4d": 2, "the rest": 92}}, "structure": {"cell": {"a": 6.417, "c": 7.562}, "sites": [["Rb", "2a", 0, 0, 0], ["Rb", "2c", 0, 0.5, 0.25], ["Ag", "2b", 0, 0, 0.5], ["Nb", "2d", 0, 0.5, 0.75], ["O", "8g", 0.1402, 0.3075, 0.6104]], "relaxed_in": "r²SCAN", "starting_structure": "a calculated one from the Alexandria database"}, "ground_state": {"method": "r²SCAN", "program": "our DFT code", "energy_above_hull_meV_per_atom": 56, "magnetic_order": "none"}, "notes_on_the_results": {"notes": ["The highest energy at which Rb 4p holds most of the states is −10.04 eV, and the next band begins 5.45 eV above that.", "The rest of the states lies in shells that aren't named, such as most elements' outer s, or in no orbital, as between the atoms. At the conduction-band bottom it is so large that the named shells are a poor description. Most metals' empty p shells aren't projected on, so their neighbours' counts and shares take in part of that weight."]}, "run_times": {"this_property": ["Our DFT code, r²SCAN single point with density of states (8 atoms, 6×6×6 k-mesh, 12×12×12 k-mesh for the density of states): 48 s on 16 vCPUs (Intel Xeon)."]}}